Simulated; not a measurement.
{"formula": "Sc3Ni8Ir", "space_group": "R3m", "property": "Mössbauer parameters", "of": {"nucleus": "193Ir"}, "method": {"name": "r²SCAN", "program": "dft", "known_error": "These runs use the DFT code's usual PAW data, as the ground state did."}, "notes": ["The hyperfine field rests on the calculated magnetic order, leaves out its orbital and dipolar parts, which can be as large, and isn't given as a value. It has hardly been tested at this nucleus, and may be several times off.", "Spin–orbit coupling is left out, which can move the gradients at and beside Ir. In our tests it moved some heavy elements' by next to nothing, and Bi's in Bi₂Se₃ by over half.", "The gradients are those of the magnetic state, whose order, uneven filling of the orbitals or slight distortion can give a site a gradient or an asymmetry that the structure's symmetry forbids.", "The line was fitted to shifts from −2.26 to +0.26 mm/s, so one outside that range may be further off.", "The remaining notes are on the crystal's structure and ground state.", "r²SCAN can give a metal moments that are too large, or that the real one lacks, and can choose the wrong order."], "structure": {"cell": {"a": 4.782, "c": 23.555}, "sites": [["Sc", "3a", 0, 0, 0], ["Sc", "3a", 0, 0, 0.1313], ["Sc", "3a", 0, 0, 0.518], ["Ni", "3a", 0, 0, 0.3194], ["Ni", "3a", 0, 0, 0.8195], ["Ni", "9b", 0.167, 0.833, 0.4024], ["Ni", "9b", 0.1686, 0.8314, 0.9031], ["Ir", "3a", 0, 0, 0.6371]], "relaxed_in": "r²SCAN", "starting_structure": "a calculated one from the Alexandria database"}, "values": {"sites": {"Ir": {"isomer_shift_mm_per_s": 0.3, "quadrupole_splitting_mm_per_s": 0.04, "Vzz_1e21_V_per_m2": 0.28, "asymmetry": 0, "Vzz_axis": "along c (towards a neighbouring Sc)", "contact_hyperfine_field_T": null}}}, "ground_state": {"method": "r²SCAN", "program": "dft", "energy_above_hull_meV_per_atom": 46, "magnetic_order": "ferromagnetic"}, "notes_on_the_results": {"notes": ["The parameters are for atoms at rest. Velocities are for the γ ray of 73 keV. The splitting has the sign of eQVzz, for the ground level's tabulated quadrupole moment Q of +751 mb (Stone, IAEA, INDC(NDS)-0833, 2021).", "At Ir the calculation gives a contact hyperfine field of +32.1 T, counted as positive along the crystal's net spin moment.", "By Löwdin's projections in the DFT code, Ir's d orbitals hold 8.16 electrons, and dxy + dx²−y² − (dxz + dyz)/2 − dz² is +0.04, with z along the axis of Vzz. These counts move charge from anions to cations, so they compare only between sites with like neighbours, and to about 0.03 electron. A positive imbalance makes Vzz more positive, but uneven p orbitals, which aren't counted, often outweigh it.", "The isomer shift is against Ir metal, from the density at the nucleus by a straight line that is fitted to the measured shifts of 7 sites. So few sites make the known error itself unsure, and five of them are complex ions, which we calculated in salts of our own choice."]}, "run_times": {"this_property": ["r²SCAN single point with electric field gradients (12 atoms, 1,323 k-points, spin-polarised): 1.9 min on 16 vCPUs (Intel Xeon).", "r²SCAN single point with electric field gradients on a coarser k-mesh as a check (12 atoms, 784 k-points, spin-polarised): 3.1 min on 4 vCPUs (Intel Xeon).", "r²SCAN single point (12 atoms, 784 k-points, spin-polarised): 75 s on 16 vCPUs (Intel Xeon).", "Together these used 64 vCPU-minutes."]}}